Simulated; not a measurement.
{"formula": "CrMoTe4", "space_group": "P1", "property": "electric field gradients and quadrupole couplings", "method": {"name": "r²SCAN+rVV10", "program": "dft", "known_error": "In our tests on 74 crystals, none a known magnet or with a U, 83 quadrupole couplings lay typically 10% from the measured ones, but small ones can be far off, and in four salts with nearly degenerate d orbitals Fe's Mössbauer splittings were mostly 1.6 to 3 times too large."}, "notes": ["The gradients are for atoms at rest. Vzz is the tensor's principal value of largest size. A coupling is the size of eQVzz/h, for the isotope's tabulated quadrupole moment Q (Stone, IAEA, INDC(NDS)-0833, 2021). A site's number counts its element's sites in the structure's order.", "Spin–orbit coupling is left out, which can move the gradients at and beside Te. In our tests it moved some heavy elements' by next to nothing, and Bi's in Bi₂Se₃ by over half.", "The gradients are those of the magnetic state, whose order, uneven filling of the orbitals or slight distortion can give a site a gradient or an asymmetry that the structure's symmetry forbids. Where it makes a site's atoms differ, the largest is given. An NQR line leaves out the hyperfine field of that order, which would split it.", "The remaining notes are on the crystal's structure and ground state.", "r²SCAN+rVV10 can give a metal moments that are too large, or that the real one lacks, and can choose the wrong order."], "caution": "Some of these results are doubtful; see the notes after them.", "structure": {"cell": {"a": 7.54, "b": 9.137, "c": 9.824, "alpha": 77.99, "beta": 83.17, "gamma": 71.49}, "sites": [["Cr", "1a", 0, 0, 0], ["Cr", "1a", 0.2376, 0.7572, 0.7592], ["Cr", "1a", 0.4896, 0.495, 0.5042], ["Cr", "1a", 0.7379, 0.2539, 0.2549], ["Mo", "1a", 0.1401, 0.8368, 0.4035], ["Mo", "1a", 0.3828, 0.587, 0.1732], ["Mo", "1a", 0.6155, 0.3683, 0.9328], ["Mo", "1a", 0.9162, 0.0606, 0.6452], ["Te", "1a", 0.0597, 0.1587, 0.3928], ["Te", "1a", 0.066, 0.6914, 0.0129], ["Te", "1a", 0.1603, 0.5328, 0.3994], ["Te", "1a", 0.2134, 0.0581, 0.7641], ["Te", "1a", 0.3101, 0.4509, 0.7595], ["Te", "1a", 0.3139, 0.9095, 0.1498], ["Te", "1a", 0.4063, 0.289, 0.1514], ["Te", "1a", 0.4641, 0.79, 0.5275], ["Te", "1a", 0.5506, 0.6773, 0.9055], ["Te", "1a", 0.5753, 0.1818, 0.5075], ["Te", "1a", 0.6759, 0.0649, 0.88], ["Te", "1a", 0.7087, 0.5525, 0.2739], ["Te", "1a", 0.7909, 0.3874, 0.6619], ["Te", "1a", 0.8161, 0.9441, 0.2495], ["Te", "1a", 0.9175, 0.7748, 0.6434], ["Te", "1a", 0.9588, 0.3025, 0.0224]], "relaxed_in": "r²SCAN+rVV10", "starting_structure": "a calculated one from the Alexandria database"}, "values": {"sites": {"Cr1": {"Vzz_1e21_V_per_m2": -1.76, "asymmetry": 0.35, "Vzz_axis": "at 38° to its shortest bond (to Te)", "isotope": "53Cr", "quadrupole_coupling_size_MHz": 6.37, "highest_NQR_line_MHz": 3.25}, "Cr2": {"Vzz_1e21_V_per_m2": 1.39, "asymmetry": 0.89, "Vzz_axis": "at 85° to its shortest bond (to Te)", "isotope": "53Cr", "quadrupole_coupling_size_MHz": 5.04, "highest_NQR_line_MHz": 2.83}, "Cr3": {"Vzz_1e21_V_per_m2": -1.41, "asymmetry": 0.47, "Vzz_axis": "at 13° to its shortest bond (to Te)", "isotope": "53Cr", "quadrupole_coupling_size_MHz": 5.11, "highest_NQR_line_MHz": 2.65}, "Cr4": {"Vzz_1e21_V_per_m2": 1.59, "asymmetry": 0.98, "isotope": "53Cr", "quadrupole_coupling_size_MHz": 5.75, "highest_NQR_line_MHz": 3.3}, "Mo1": {"Vzz_1e21_V_per_m2": 6.35, "asymmetry": 0.49, "isotope": "95Mo", "quadrupole_coupling_size_MHz": 3.38, "highest_NQR_line_MHz": 0.972}, "Mo2": {"Vzz_1e21_V_per_m2": -5.73, "asymmetry": 0.82, "isotope": "95Mo", "quadrupole_coupling_size_MHz": 3.05, "highest_NQR_line_MHz": 0.831}, "Mo3": {"Vzz_1e21_V_per_m2": -3.41, "asymmetry": 0.83, "isotope": "95Mo", "quadrupole_coupling_size_MHz": 1.81, "highest_NQR_line_MHz": 0.493}, "Mo4": {"Vzz_1e21_V_per_m2": 3.91, "asymmetry": 0.83, "isotope": "95Mo", "quadrupole_coupling_size_MHz": 2.08, "highest_NQR_line_MHz": 0.566}, "Te1": {"Vzz_1e21_V_per_m2": 14.5, "asymmetry": 0.59}, "Te2": {"Vzz_1e21_V_per_m2": -11.3, "asymmetry": 0.78}, "Te3": {"Vzz_1e21_V_per_m2": -16.8, "asymmetry": 0.6}, "Te4": {"Vzz_1e21_V_per_m2": -17.6, "asymmetry": 0.65}, "Te5": {"Vzz_1e21_V_per_m2": 12.6, "asymmetry": 0.83}, "Te6": {"Vzz_1e21_V_per_m2": 22.0, "asymmetry": 0.43}, "Te7": {"Vzz_1e21_V_per_m2": -19.7, "asymmetry": 0.31}, "Te8": {"Vzz_1e21_V_per_m2": -8.29, "asymmetry": 0.83}, "Te9": {"Vzz_1e21_V_per_m2": 21.7, "asymmetry": 0.46}, "Te10": {"Vzz_1e21_V_per_m2": 12.4, "asymmetry": 0.85}, "Te11": {"Vzz_1e21_V_per_m2": 11.4, "asymmetry": 0.91}, "Te12": {"Vzz_1e21_V_per_m2": -16.8, "asymmetry": 0.63}, "Te13": {"Vzz_1e21_V_per_m2": 5.87, "asymmetry": 0.45}, "Te14": {"Vzz_1e21_V_per_m2": 13.8, "asymmetry": 0.69}, "Te15": {"Vzz_1e21_V_per_m2": -20.2, "asymmetry": 0.12}, "Te16": {"Vzz_1e21_V_per_m2": -12.3, "asymmetry": 0.95}}}, "ground_state": {"method": "r²SCAN+rVV10", "program": "dft", "energy_above_hull_meV_per_atom": 103, "magnetic_order": "ferrimagnetic"}, "notes_on_the_results": {"notes": ["By Löwdin's projections, Cr1's d orbitals hold 4.97 electrons, and dxy + dx²−y² − (dxz + dyz)/2 − dz² is −0.04, with z along the axis of Vzz; Cr3's d orbitals hold 5.00 electrons, and dxy + dx²−y² − (dxz + dyz)/2 − dz² is −0.07, with z along the axis of Vzz; Cr4's d orbitals hold 5.01 electrons, and dxy + dx²−y² − (dxz + dyz)/2 − dz² is +0.05, with z along the axis of Vzz. These counts move charge from anions to cations, so they compare only between sites with like neighbours, and to about 0.03 electron. A positive imbalance makes Vzz more positive, but uneven p orbitals, which aren't counted, often outweigh it.", "At Mo1, Mo2, Mo3, Mo4, Te1, Te2, Te3, Te4, Te5, Te6, Te7, Te8, Te9, Te10, Te11, Te12, Te13, Te14, Te15 and Te16, a coarser mesh of k-points may change the gradient by up to a quarter, or by 0.04 × 10²¹ V/m² where it is small.", "Where the asymmetry is near 1, Vzz's sign and axis say little.", "The remaining notes are on the crystal's structure and ground state.", "The crystal's relaxation began in space group Cm with 6 atoms in the primitive cell, and didn't keep that symmetry.", "Another structure of this formula, one built by analogy in space group P-6m2, lies 26 meV per atom below the crystal."]}, "run_times": {"this_property": ["r²SCAN+rVV10 single point with electric field gradients (24 atoms, 324 k-points, spin-polarised): 23 min on 32 vCPUs (Intel Xeon).", "r²SCAN+rVV10 single point with electric field gradients (24 atoms, 175 k-points, spin-polarised): 16 min on 16 vCPUs (AMD EPYC).", "r²SCAN+rVV10 single point (24 atoms, 192 k-points, spin-polarised): 38 min on 16 vCPUs (Intel Xeon).", "Together these used 27 vCPU-hours."]}}